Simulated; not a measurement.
{"formula": "Pt2SnBi2", "space_group": "P2_1/m", "property": "plasma frequency and Fermi velocity", "method": {"name": "r²SCAN+rVV10", "program": "The DFT code and BoltzTraP2 26.3.1", "known_error": "In our tests on 28 metals, its plasma frequencies missed the measured ones by 13% in the median and were mostly too high, most of all in the magnets Fe and FeSn, at 1.7 and 2.6 times the measured."}, "notes": ["BoltzTraP2 interpolated the bands from 1683 irreducible k-points. The sums over the Fermi surface are at 300 K, without spin–orbit coupling. The plasma frequency is Drude's, unscreened. All electrons are taken to have one mean free path λ, which isn't calculated. Correlations that make electrons heavier are left out."], "structure": {"cell": {"a": 6.827, "b": 4.087, "c": 9.05, "beta": 99.42}, "sites": [["Pt", "2e", 0.1492, 0.25, 0.1883], ["Pt", "2e", 0.2678, 0.25, 0.5074], ["Sn", "2e", 0.9511, 0.25, 0.6448], ["Bi", "2e", 0.5548, 0.25, 0.3134], ["Bi", "2e", 0.7867, 0.25, 1.0079]], "relaxed_in": "r²SCAN+rVV10", "starting_structure": "a calculated one from the Alexandria database"}, "values": {"plasma_frequency_eV": 4.18, "rms_fermi_velocity_1e5_m_per_s": 6.7, "resistivity_times_mean_free_path_1e-16_ohm_m2": 19.7, "lowest_plasma_frequency_eV": 3.2, "highest_plasma_frequency_eV": 5.28, "resistivity_times_mean_free_path_along_best_axis_1e-16_ohm_m2": 12.5, "resistivity_times_mean_free_path_along_worst_axis_1e-16_ohm_m2": 32.6}, "ground_state": {"method": "r²SCAN+rVV10", "program": "dft", "energy_above_hull_meV_per_atom": 72, "magnetic_order": "none"}, "notes_on_the_results": {"notes": ["The plasma frequency is 5.28 eV along b, 3.79 at 7° from c and 3.20 at 7° from the normal to the bc plane, with a root mean square of 4.18. On their own k-mesh, these sums have 0.37 states per eV and atom at the Fermi level.", "The resistivity times λ is 12.5 × 10⁻¹⁶ Ω m² along b, 24.2 at 11° from c and 32.6 at 11° from the normal to the bc plane, with a harmonic mean of 19.7."]}, "run_times": {"this_property": ["r²SCAN+rVV10 single point with band energies, 8 runs (10 atoms, 180 k-points): from 12 s (bands at 88 k-points) to 38 s (bands at 841 k-points) on 16 vCPUs (AMD EPYC), summing to 3.7 min.", "BoltzTraP2, band interpolation and Boltzmann transport, 4 runs (10 atoms, 8 bands): from 4 s (88 irreducible k-points) to 18 s (1,683 irreducible k-points) on 4 vCPUs (AMD EPYC), summing to 37 s.", "Together these used 62 vCPU-minutes."]}}